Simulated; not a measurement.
{"formula": "Sr5Mn2N6", "space_group": "C2/c", "property": "effective masses", "method": {"name": "r²SCAN without spin–orbit coupling or phonons, as the bare bands' conductivity masses, averaged over each edge's carriers at 300 K", "program": "The DFT code and BoltzTraP2 26.3.1", "known_error": "We have no test on magnets or on bands as narrow as its holes', whose masses depend strongly on the functional, and whose real carriers often hop as small polarons."}, "notes": ["A carrier's mass is the harmonic mean over directions.", "The distance to the next band is the least at one k-point, among the states within 0.1 eV of the edge.", "The moments are held in their order, which a real crystal may have lost at 300 K. Another order, even of nearly the same energy, can halve or double a heavy mass.", "Values are capped at 50 mₑ. A heavier mass is only rough, and the interpolation's noise can make it far too light.", "Coordinates of k are in the reciprocal axes of the conventional cell.", "The remaining notes are on the crystal's structure and ground state.", "r²SCAN can choose the wrong magnetic order, or give one to a crystal that really has none."], "caution": "Some of these results are doubtful; see the notes after them.", "structure": {"cell": {"a": 10.217, "b": 6.693, "c": 13.211, "beta": 101.85}, "sites": [["Sr", "4e", 0, 0.1236, 0.25], ["Sr", "8f", 0.0636, 0.2358, 0.9972], ["Sr", "8f", 0.1587, 0.4052, 0.7163], ["Mn", "8f", 0.2281, 0.3878, 0.4332], ["N", "8f", 0.062, 0.4546, 0.374], ["N", "8f", 0.1494, 0.0434, 0.6424], ["N", "8f", 0.2182, 0.0619, 0.4335]], "relaxed_in": "r²SCAN", "starting_structure": "a calculated one from the Materials Project"}, "values": {"electron_mass_mₑ": 0.84, "electron_masses_by_direction_mₑ": {"at 6° from the normal to the ab plane": 0.6, "at 6° from a": 0.71, "along b": 2.0}, "electron_density_of_states_mass_mₑ": 0.89, "effective_density_of_conduction_states_at_300_K_per_cm3": 2.1e+19, "conduction_bottom_at": "zone-boundary point k = (1, 0, 0)", "distance_to_the_next_conduction_band_of_its_spin_eV": 0.32, "hole_mass_mₑ": 13, "hole_masses_by_direction_mₑ": {"along b": 6.0, "at 2° from a": 16, "at 2° from the normal to the ab plane": "over 50"}, "hole_density_of_states_mass_mₑ": 12, "effective_density_of_valence_states_at_300_K_per_cm3": 1.1e+21, "valence_top_at": "zone-boundary point k = (0.5, 0.5, 0)", "distance_to_the_next_valence_band_of_its_spin_eV": 0.0}, "ground_state": {"method": "r²SCAN", "program": "dft", "energy_above_hull_meV_per_atom": 50, "magnetic_order": "antiferromagnetic"}, "notes_on_the_results": {"notes": ["Holes, whose edge lies at the zone-boundary point k = (0.5, 0.5, 0): 6.03 mₑ along b, 16.4 at 2° from a and 120 at 2° from the normal to the ab plane, with a harmonic mean of 12.8. Their density-of-states mass, with all bands and valleys, is 12.4 mₑ. At the edge's own wavevector, the next band of its spin lies 0.05 eV lower. Among the states within 0.1 eV of the edge, that vertical distance falls to zero.", "HSE06 puts the valence top at zone-boundary point k = (0.5, 0.5, −0.5), so the holes' masses may differ from these.", "The gap of these bands, 0.43 eV, is well under HSE06's, 1.51, but HSE06 can overstate the gaps of such compounds, so either may be the nearer.", "The real crystal may be a metal, without these band edges.", "The remaining notes are on the crystal's structure and ground state.", "Against the structure on which the magnetic orders were first compared, the lowest one's relaxation strains the crystal by up to 2.5% and shifts atoms by up to 0.14 Å.", "Without a U, the gap in r²SCAN of a compound with moments on an open d shell can be several times too narrow."]}, "run_times": {"this_property": ["r²SCAN single point with band energies, 6 runs (26 atoms, 96 k-points, spin-polarised): from 31 s (bands at 1 k-point) to 3.8 min (bands at 320 k-points) on 16 vCPUs (AMD EPYC), summing to 14 min.", "BoltzTraP2, band interpolation and Boltzmann transport (26 atoms, 12 bands, 441 irreducible k-points): 7 s on 4 vCPUs (AMD EPYC).", "Together these used 3.8 vCPU-hours."]}}